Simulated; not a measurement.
{"formula": "Zn3AsIBr2", "space_group": "Pm", "property": "effective masses", "method": {"name": "r²SCAN+rVV10 without spin–orbit coupling or phonons, as the bare bands' conductivity masses, averaged over each edge's carriers at 300 K", "program": "The DFT code and BoltzTraP2 26.3.1", "known_error": "In our tests against HSE06 with spin–orbit coupling, r²SCAN's mean masses were 8% off for the electrons of 12 semiconductors and 13% off for the holes of nine, which were mostly too light."}, "notes": ["A carrier's mass is the harmonic mean over directions.", "The distance to the next band is the least at one k-point, among the states within 0.1 eV of the edge.", "Spin–orbit coupling on its heavy atoms can change the masses markedly.", "The remaining notes are on the crystal's structure and ground state.", "The gap in r²SCAN+rVV10 is typically 20 to 30% too narrow, by our tests."], "values": {"electron_mass_mₑ": 0.25, "electron_masses_by_direction_mₑ": {"along b": 0.22, "at 4° from the normal to the bc plane": 0.24, "at 4° from c": 0.29}, "electron_density_of_states_mass_mₑ": 0.23, "effective_density_of_conduction_states_at_300_K_per_cm3": 2.9e+18, "conduction_bottom_at": "Γ", "distance_to_the_next_conduction_band_eV": 0.63, "hole_mass_mₑ": 0.42, "hole_masses_by_direction_mₑ": {"along b": 0.16, "at 2° from c": 1.7, "at 2° from the normal to the bc plane": 2.9}, "hole_density_of_states_mass_mₑ": 0.84, "effective_density_of_valence_states_at_300_K_per_cm3": 1.9e+19, "valence_top_at": "Γ", "distance_to_the_next_valence_band_eV": 0.22}, "structure": {"cell": {"a": 6.635, "b": 4.129, "c": 7.236, "beta": 90.05}, "sites": [["Zn", "1a", 0, 0, 0], ["Zn", "1a", 0.4872, 0, 0.7344], ["Zn", "1b", 0.0276, 0.5, 0.5764], ["As", "1a", 0.134, 0, 0.6991], ["I", "1b", 0.1361, 0.5, 0.2074], ["Br", "1a", 0.6354, 0, 0.0416], ["Br", "1b", 0.6375, 0.5, 0.5654]], "relaxed_in": "r²SCAN+rVV10", "starting_structure": "a calculated one, made by putting other elements into a structure from the Materials Project or the Crystallography Open Database and relaxing it with the learned potential PET-OMat"}, "ground_state": {"method": "r²SCAN+rVV10", "program": "dft", "energy_above_hull_meV_per_atom": 2, "magnetic_order": "none"}, "run_times": {"this_property": ["r²SCAN+rVV10 single point with band energies (7 atoms, 48 k-points, bands at 78 k-points): 15 s on 4 vCPUs (AMD EPYC).", "r²SCAN+rVV10 single point with band energies, 5 runs (7 atoms, 48 k-points): from 8 s (bands at 147 k-points) to 13 s (bands at 320 k-points) on 16 vCPUs (Intel Xeon), summing to 51 s.", "BoltzTraP2, band interpolation and Boltzmann transport (7 atoms, 3 bands, 589 irreducible k-points): 23 s on 4 vCPUs (AMD EPYC).", "Together these used 16 vCPU-minutes."]}}